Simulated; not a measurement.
{"formula": "Tl2Ce2MnSe6", "space_group": "C2/m", "property": "magnetic ground state among collinear orders", "method": {"name": "r²SCAN+rVV10", "program": "dft", "known_error": "On insulators without a U in our tests, it told rightly whether a magnet has a net moment or is an antiferromagnet in 124 of 135, missed measured ordered moments by 0.4 μB on average, and gave an order to 9 of 22 that really have none. Its competing phases and elements may have used any of our builds. Put on one zero, their energies agreed within 0.13 meV per atom in nine of ten, but about one magnetic run in fifty ended in another state."}, "notes": ["The moments are spins alone, and a site's is that within a sphere whose radius is about 0.4 of its atom's shortest bond.", "The values with spin–orbit coupling rest on a further run, with no atom moved and the spins started along c. All the others leave it out.", "r²SCAN leaves the 4f electron of trivalent Ce at the Fermi level, which can make an insulator a metal. A partly filled 4f shell has several states in r²SCAN, and a calculation can end in one that is up to 0.1 eV per atom above the lowest.", "Without a U, the gap in r²SCAN+rVV10 of a compound with moments on an open d shell can be several times too narrow."], "caution": "Some of these results are doubtful; see the notes after them.", "structure": {"cell": {"a": 7.083, "b": 12.211, "c": 7.988, "beta": 107.31}, "sites": [["Tl", "4g", 0, 0.1689, 0], ["Ce", "4h", 0, 0.3334, 0.5], ["Mn", "2c", 0, 0, 0.5], ["Se", "4i", 0.2495, 0, 0.3001], ["Se", "8j", 0.2316, 0.162, 0.7043]], "relaxed_in": "r²SCAN+rVV10", "starting_structure": "a calculated one from the Alexandria database"}, "values": {"magnetic_order": "ferromagnetic", "kind_of_order_is_decided_in_this_method": true, "net_moment_μB_per_formula_unit": 5.0, "magnetisation_T": 0.18, "site_moments_μB": {"Ce": 0.19, "Mn": 4.36}, "with_spin_orbit": {"sizes_of_spin_moments_μB": {"Ce": 0.18, "Mn": 4.36}, "net_spin_moment_μB_per_formula_unit": 4.99}, "without_it_on_the_same_k_points": {"sizes_of_spin_moments_μB": {"Ce": 0.19, "Mn": 4.36}, "net_spin_moment_μB_per_formula_unit": 5.0}, "list_of_orders": [{"order": "parallel spins", "energy_meV_per_magnetic_atom": 0}, {"order": "spins opposed in none of the Mn–Mn pairs at 7.06 Å and all at 7.99 Å", "energy_meV_per_magnetic_atom": 3.2}, {"order": "spins opposed in 1/4 of the Mn–Mn pairs at 7.06 Å and none at 7.99 Å", "energy_meV_per_magnetic_atom": 5.5}, {"order": "spins opposed in all of the Mn–Mn pairs at 7.06 Å and all at 7.99 Å", "energy_meV_per_magnetic_atom": 8.8}]}, "ground_state": {"method": "r²SCAN+rVV10", "program": "dft", "energy_above_hull_meV_per_atom": 83}, "notes_on_the_results": {"notes": ["By their coarse meshes of k-points, the list's energies can be several meV off.", "This is the lowest state found from seven collinear starts. The list's distances and energies, per Mn, are from rougher runs with fewer k-points, on the structure relaxed from parallel spins. With the full k-points, and relaxed only where that promised a gain, the best other state lies 3.5 meV per Mn higher. The list leaves out further states, from +9.0 up.", "Its Ce comes out tetravalent, with no moment, which is doubtful in a compound without N, O, F or Cl: in our tests Ce was trivalent in all 30 such compounds that had a gap and a measured structure, though most of their formulas ask for that. So the real crystal, if it exists, may have moments on Ce, and then a narrower gap or none, whatever the method's usual error."]}}